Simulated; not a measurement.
{"formula": "MgZrSe3", "space_group": "P2_1/m", "property": "phonon spectrum", "method": {"name": "harmonic phonons by finite displacements in r²SCAN+rVV10", "program": "The DFT code for the forces and phonopy 4.13 for the interpolation, with our own scripts for the force constants and sums", "known_error": "In our tests of r²SCAN on insulators without moments, the highest optical frequency at Γ, without any longitudinal shift, was typically 1.3% from the measured one (91 crystals) and the entropy at 298 K 1.2% (62), with nine in ten within about 6 and 4%, but one soft polar mode was 30% too low."}, "notes": ["The force constants are from frozen waves at 8 distinct wavevectors, on a superlattice that is at least 7 Å across.", "The LO–TO splitting is from Born charges and ε∞ found by perturbation theory with r²SCAN.", "The optical frequencies at Γ are without the shift of the longitudinal modes.", "On a superlattice under 10 Å across the displacements may be off by 5% or more, since it has few of the long waves on which they rest.", "The sums over the modes are given whether or not the crystal survives to each temperature, and leave out anharmonicity and thermal expansion.", "An instability between the calculated wavevectors could be missed, as could a weak one to a uniform strain.", "The Debye temperature is that of a Debye spectrum with the same mean frequency, and can lie far from the usual one, which rests on the sound waves.", "The dispersion's lines are in the reciprocal axes of the conventional cell, and run from Γ up to the wave that doubles the primitive cell. A point with * is interpolated, which is least sure for the lowest branches, and can make a real mode imaginary. At ζ = 0 the longitudinal modes have their shift for that direction. On a superlattice under 10 Å across, a low mode with * can be off by half or more, as one was in our test of HfVGe.", "Wavevectors q are in the reciprocal axes of the conventional cell."], "caution": "The crystal's structure or ground state is in some doubt; see the notes after the results.", "values": {"has_imaginary_modes": false, "highest_frequency_cm-1": 324, "optical_frequencies_at_gamma_cm-1": [58, 66, 69, 82, 86, 100, 107, 116, 118, 121, 127, 138, 150, 158, 159, 168, 185, 203, 207, 220, 220, 230, 232, 237, 265, 272, 300], "highest_longitudinal_frequency_at_gamma_cm-1": 324, "frequencies_at_zone_boundary_cm-1": {"q = (1/2, 0, 0)": [32, 45, 56, 68, 73, 77, 77, 81, 93, 105, 105, 119, 130, 132, 152, 158, 158, 165, 175, 177, 193, 207, 227, 229, 232, 233, 253, 262, 285, 301], "q = (1/2, 0, 1/2)": [34, 34, 59, 62, 69, 72, 83, 85, 98, 107, 112, 117, 121, 134, 152, 155, 155, 158, 171, 180, 195, 213, 225, 228, 229, 232, 256, 263, 272, 292], "q = (0, 0, 1/2)": [35, 37, 45, 45, 76, 76, 77, 81, 97, 104, 108, 116, 126, 134, 143, 152, 158, 173, 173, 188, 202, 213, 224, 226, 230, 232, 263, 265, 276, 320], "q = (0, 1/2, 0)": [71, 71, 83, 83, 99, 99, 108, 108, 116, 116, 129, 129, 144, 144, 158, 158, 170, 170, 184, 184, 200, 200, 218, 218, 239, 239, 248, 248, 265, 265], "q = (1/2, 1/2, 1/2)": [71, 71, 81, 81, 92, 92, 101, 101, 118, 118, 135, 135, 139, 139, 151, 151, 170, 170, 183, 183, 202, 202, 226, 226, 235, 235, 248, 248, 276, 276], "q = (1/2, 1/2, 0)": [72, 72, 81, 81, 90, 90, 102, 102, 122, 122, 132, 132, 145, 145, 149, 149, 173, 173, 178, 178, 194, 194, 221, 221, 237, 237, 245, 245, 282, 282], "q = (0, 1/2, 1/2)": [72, 72, 81, 81, 103, 103, 107, 107, 117, 117, 130, 130, 140, 140, 162, 162, 171, 171, 178, 178, 194, 194, 232, 232, 235, 235, 243, 243, 265, 265]}, "dispersion_cm-1": {"(ζ, 0, 0)": {"ζ = 0": [0, 0, 0, 58, 66, 69, 82, 86, 100, 107, 118, 121, 122, 127, 143, 150, 158, 159, 173, 185, 203, 208, 220, 228, 230, 232, 265, 272, 288, 312], "ζ = 1/4*": [22, 30, 46, 57, 66, 73, 82, 86, 101, 106, 106, 118, 126, 132, 151, 153, 157, 159, 172, 185, 198, 205, 222, 229, 231, 232, 264, 267, 284, 306], "ζ = 1/2": [32, 45, 56, 68, 73, 77, 77, 81, 93, 105, 105, 119, 130, 132, 152, 158, 158, 165, 175, 177, 193, 207, 227, 229, 232, 233, 253, 262, 285, 301]}, "(0, ζ, 0)": {"ζ = 0": [0, 0, 0, 63, 66, 69, 82, 86, 100, 117, 118, 121, 127, 134, 138, 158, 159, 168, 185, 198, 203, 207, 220, 220, 232, 237, 265, 272, 279, 300], "ζ = 1/4*": [42, 49, 67, 78, 88, 100, 102, 107, 113, 116, 122, 126, 135, 139, 146, 157, 165, 180, 187, 196, 200, 202, 214, 217, 230, 246, 247, 257, 270, 279], "ζ = 1/2": [71, 71, 83, 83, 99, 99, 108, 108, 116, 116, 129, 129, 144, 144, 158, 158, 170, 170, 184, 184, 200, 200, 218, 218, 239, 239, 248, 248, 265, 265]}, "(0, 0, ζ)": {"ζ = 0": [0, 0, 0, 58, 66, 69, 82, 86, 100, 107, 118, 121, 126, 127, 150, 153, 158, 159, 185, 187, 203, 217, 220, 230, 232, 236, 258, 265, 272, 320], "ζ = 1/4*": [22, 22, 40, 54, 57, 72, 80, 92, 99, 108, 112, 117, 123, 132, 147, 151, 158, 163, 183, 188, 202, 215, 220, 230, 232, 232, 259, 268, 273, 320], "ζ = 1/2": [35, 37, 45, 45, 76, 76, 77, 81, 97, 104, 108, 116, 126, 134, 143, 152, 158, 173, 173, 188, 202, 213, 224, 226, 230, 232, 263, 265, 276, 320]}}, "density_of_states": {"bin_width_cm-1": 20, "percent_of_modes": [0, 1, 4, 9, 9, 12, 9, 8, 9, 8, 6, 9, 7, 6, 2, 0, 0]}, "mean_frequency_cm-1": 158, "mean_frequency_by_element_cm-1": {"Mg": 216, "Zr": 150, "Se": 142}, "debye_temperature_of_the_mean_frequency_K": 304, "widest_gap_cm-1": 0, "zero_point_energy_meV_per_atom": 29.4, "vibrational_free_energy_meV_per_atom": {"50 K": 29, "100 K": 25, "200 K": 4, "298 K": -27, "600 K": -166, "1000 K": -410}, "vibrational_entropy_J_per_K_mol_atoms": {"50 K": 3.9, "100 K": 12.3, "200 K": 25.9, "298 K": 35.1, "600 K": 52.0, "1000 K": 64.6}, "isochoric_heat_capacity_J_per_K_mol_atoms": {"50 K": 7.8, "100 K": 16.4, "200 K": 22.1, "298 K": 23.6, "600 K": 24.6, "1000 K": 24.8}, "isochoric_specific_heat_at_298_K_J_per_g_K": 0.335, "mean_on_site_force_constant_N_per_m": {"Mg": 72, "Zr": 150, "Se": 108}, "rms_displacement_along_one_axis_at_298_K_Å": {"Mg": 0.119, "Zr": 0.101, "Se": 0.099}, "rms_displacement_along_one_axis_at_0_K_Å": {"Mg": 0.062, "Zr": 0.041, "Se": 0.043}, "rms_displacement_by_axis_at_298_K_Å": {"Mg": {"a": 0.114, "b": 0.12, "c": 0.12}, "Zr": {"a": 0.11, "b": 0.092, "c": 0.1}, "Se": {"a": 0.099, "b": 0.095, "c": 0.102}}}, "structure": {"cell": {"a": 6.796, "b": 3.845, "c": 9.387, "beta": 101.65}, "sites": [["Mg", "2e", 0.2168, 0.25, 0.47], ["Zr", "2e", 0.3483, 0.25, 0.8364], ["Se", "2e", -0.0132, 0.25, 0.678], ["Se", "2e", 0.5392, 0.25, 0.3425], ["Se", "2e", 0.7358, 0.25, -0.01]], "relaxed_in": "r²SCAN+rVV10", "starting_structure": "a calculated one from the Alexandria database"}, "ground_state": {"method": "r²SCAN+rVV10", "program": "dft", "energy_above_hull_meV_per_atom": 50, "magnetic_order": "none"}, "notes_on_the_results": {"notes": ["The zone's boundary is listed only where a wave doubles the cell. The softest mode there has 52% of its kinetic energy on Se and 48% on Zr, and moves the atoms mostly along b. Zr moves furthest.", "The spectrum has no gap wider than 6 cm⁻¹.", "The remaining notes are on the crystal's structure and ground state.", "The crystal's relaxation moved far from the starting structure.", "At its size, the gap in r²SCAN+rVV10 is typically 20 to 40% too narrow, by our tests, and can be under half the real one."]}, "run_times": {"this_property": ["r²SCAN+rVV10 single point, 83 runs: from 10 s (10 atoms, 240 k-points) to 98 s (20 atoms, 120 k-points) on 16 vCPUs, summing to 60 min.", "r²SCAN DFPT permittivity and Born charges with their ground state (10 atoms, 96 k-points, further k-points of its own for the field's response): 1.9 min on 16 vCPUs (Intel Xeon).", "phonopy, phonon spectrum and thermal properties from given force constants (10 atoms): 2 s on 4 vCPUs (Intel Xeon).", "phonopy, phonon density of states from given force constants (10 atoms): 2 s on 4 vCPUs (Intel Xeon).", "phonopy, phonon dispersion from given force constants (10 atoms): 2 s on 4 vCPUs (Intel Xeon).", "Together these used 16 vCPU-hours."]}}